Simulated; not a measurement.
{"material": "Au(001) on TiSi(210) (FeB structure)", "family": "metal films on silicides and a germanide", "design": {"metal": "Au(001)", "substrate": "TiSi(210)"}, "interface": "Au(001) on TiSi(210) (FeB structure)", "metal_structure": "fcc", "model": "A clean film on a clean face, at 0 K. It is strained to a common cell with at least six of its atoms to a layer, and never to a smaller one or a multiple of that, even where the two lattices match, so it usually meets the face at many different sites. The work of adhesion is the work to part them, or twice the metal's surface energy if that is less. The contact angle follows from it by the Young–Dupré equation.", "method": "r²SCAN+rVV10 with PAW at 450 eV, in the DFT code. The learned potential PET-MAD searched for the face's reconstruction and the film's placing, and DFT relaxed the lowest that it found, with the ceramic's lower half held and the film's outer layers rigid. There is no dipole correction. Each material's crystal and surface energy, and an insulator's band edges, were calculated once beforehand, and aren't among this design's timed runs.", "check_against_measurements": {"summary": "No measurement of wetting was found for these crystals, so the values are unchecked. On insulating oxides and halides, the same method's changes were 0.73 J/m² off, against 0.84 for predicting none.", "properties": {}}, "caution": "Some of these results are doubtful; see the notes after them.", "work_of_adhesion_J_per_m2": 2.54, "work_to_part_J_per_m2": 2.54, "work_to_part_before_sides_relax_J_per_m2": 2.94, "work_to_part_by_PET_MAD_J_per_m2": 2.12, "given_back_as_sides_relax_J_per_m2": {"film": 0.35, "ceramic": 0.06}, "contact_angle_degrees": 35, "metal_surface_energy_J_per_m2": 1.39, "ceramic_surface_energy_mean_of_both_faces_J_per_m2": 1.82, "first_layer_above_highest_ceramic_atom_angstrom": 1.69, "first_layer_to_nearest_ceramic_atom": {"Au–Si": {"least_angstrom": 2.37, "mean_angstrom": 2.56, "film_atoms": 17, "film_atoms_near_the_least": 14, "near_means_within_angstrom": 0.35}, "Au–Ti": {"least_angstrom": 2.69, "mean_angstrom": 2.79, "film_atoms": 17, "film_atoms_near_the_least": 17, "near_means_within_angstrom": 0.35}}, "in_the_top_angstrom_of_a_cell_of_the_bare_face": "4 Si and 4 Ti", "area_angstrom2": 145.5, "film_principal_strains": [0.0598, -0.0394], "angle_as_laid_between_film_shortest_in_plane_bond_and_face_shortest_repeat_degrees": 11.1, "k_mesh": [3, 2, 1], "crystals": ["TiSi is indexed in Pnma, with a = 6.490 Å, b = 3.627 Å, c = 4.982 Å, as DFT relaxed it. It started from the Materials Project's entry mp-7092, which PET-MAD relaxed first."], "structure_relaxed_by_PET_MAD": {"cell_angstrom": [[-9.734, 4.982, 0.0], [-9.734, -9.964, 0.0], [0.0, 0.0, 27.543]], "elements": ["Si", "Si", "Si", "Si", "Si", "Si", "Ti", "Ti", "Ti", "Ti", "Ti", "Ti", "Ti", "Ti", "Ti", "Ti", "Ti", "Ti", "Si", "Si", "Si", "Si", "Si", "Si", "Si", "Si", "Si", "Si", "Si", "Si", "Ti", "Ti", "Ti", "Ti", "Ti", "Ti", "Ti", "Ti", "Ti", "Ti", "Ti", "Ti", "Si", "Si", "Si", "Si", "Si", "Si", "Si", "Si", "Si", "Si", "Si", "Si", "Ti", "Ti", "Ti", "Ti", "Ti", "Ti", "Ti", "Ti", "Ti", "Ti", "Ti", "Ti", "Si", "Si", "Si", "Si", "Si", "Si", "Si", "Si", "Si", "Si", "Si", "Si", "Ti", "Ti", "Ti", "Ti", "Ti", "Ti", "Ti", "Ti", "Ti", "Ti", "Ti", "Ti", "Si", "Si", "Si", "Si", "Si", "Si", "Au", "Au", "Au", "Au", "Au", "Au", "Au", "Au", "Au", "Au", "Au", "Au", "Au", "Au", "Au", "Au", "Au", "Au", "Au", "Au", "Au", "Au", "Au", "Au", "Au", "Au", "Au", "Au", "Au", "Au", "Au", "Au", "Au", "Au", "Au", "Au", "Au", "Au", "Au", "Au", "Au", "Au", "Au", "Au", "Au", "Au", "Au", "Au", "Au", "Au", "Au", "Au", "Au", "Au", "Au", "Au", "Au", "Au", "Au", "Au", "Au", "Au", "Au", "Au", "Au", "Au", "Au", "Au"], "positions_angstrom": [[-17.789, -4.233, 5.5], [-8.055, 0.749, 5.5], [-8.055, -4.233, 5.5], [-12.922, -3.242, 5.5], [-12.922, -8.224, 5.5], [-3.188, -3.242, 5.5], [-15.284, -4.381, 5.908], [-5.55, 0.601, 5.908], [-5.55, -4.381, 5.908], [-10.418, -3.094, 5.908], [-10.418, -8.076, 5.908], [-10.418, 1.888, 5.908], [-7.527, -6.827, 6.324], [-7.527, 3.137, 6.324], [-7.527, -1.845, 6.324], [-12.394, -0.648, 6.324], [-12.394, -5.629, 6.324], [-2.659, -0.648, 6.324], [-9.824, -0.666, 6.177], [-9.824, -5.647, 6.177], [-9.824, 4.316, 6.177], [-14.692, -1.827, 6.176], [-14.692, -6.809, 6.176], [-4.957, -1.827, 6.176], [-10.755, -4.307, 8.049], [-10.755, -9.289, 8.049], [-10.755, 0.675, 8.049], [-15.622, -3.167, 8.049], [-5.888, 1.815, 8.049], [-5.888, -3.167, 8.049], [-13.062, -3.128, 8.169], [-13.062, -8.11, 8.169], [-3.328, -3.128, 8.169], [-17.929, -4.345, 8.169], [-8.194, 0.637, 8.169], [-8.194, -4.345, 8.169], [-10.189, -1.851, 8.676], [-10.189, -6.833, 8.676], [-10.189, 3.131, 8.676], [-15.056, -0.64, 8.676], [-15.056, -5.622, 8.676], [-5.322, -0.64, 8.676], [-12.492, -0.722, 8.822], [-12.492, -5.704, 8.822], [-2.758, -0.722, 8.822], [-7.625, -6.751, 8.822], [-7.625, 3.213, 8.822], [-7.625, -1.769, 8.822], [-8.544, -8.236, 10.428], [-8.536, 1.731, 10.482], [-8.547, -3.238, 10.455], [-13.413, -4.225, 10.466], [-3.679, 0.772, 10.418], [-13.401, 0.761, 10.482], [-15.729, -3.12, 10.642], [-5.994, 1.877, 10.63], [-5.992, -3.105, 10.635], [-10.866, -4.354, 10.641], [-10.858, -9.35, 10.616], [-10.857, 0.618, 10.636], [-12.832, -1.829, 11.21], [-12.819, -6.808, 11.191], [-3.096, -1.815, 11.159], [-7.952, -5.634, 11.111], [-17.702, -5.642, 11.166], [-7.98, -0.675, 11.198], [-15.135, -0.661, 11.215], [-15.14, -5.664, 11.238], [-5.41, -0.662, 11.204], [-10.283, -1.82, 11.227], [-10.263, -6.798, 11.191], [-10.273, 3.153, 11.214], [-11.192, -3.153, 13.079], [-11.184, -8.129, 12.996], [-11.193, 1.849, 13.058], [-16.046, -4.326, 13.046], [-6.356, 0.676, 12.983], [-6.296, -4.299, 13.052], [-8.625, -8.144, 12.922], [-8.658, 1.856, 13.068], [-8.611, -3.163, 12.989], [-13.502, -4.346, 13.018], [-3.764, 0.691, 12.891], [-13.486, 0.652, 13.071], [-15.447, -1.879, 13.344], [-15.454, -6.886, 13.424], [-5.671, -1.838, 13.372], [-10.597, -0.586, 13.368], [-10.588, -5.592, 13.331], [-0.845, -0.592, 13.332], [-12.981, -1.766, 13.884], [-12.954, -6.762, 13.837], [-3.166, -1.654, 13.762], [-8.067, -5.745, 13.65], [-17.804, -5.708, 13.82], [-8.05, -0.795, 13.868], [-18.91, 5.441, 15.606], [-12.206, -0.196, 15.636], [-16.894, 2.421, 15.519], [-15.265, -0.296, 15.73], [-14.386, -3.141, 15.586], [-19.798, 2.696, 15.42], [-18.81, 0.068, 15.653], [-17.157, -2.39, 15.431], [-17.028, -7.085, 15.705], [-21.668, 0.556, 15.451], [-20.856, -2.156, 15.584], [-19.064, -4.332, 15.478], [-20.053, -6.974, 15.74], [-24.057, -1.164, 15.826], [-22.044, -4.801, 15.414], [-13.96, 2.219, 15.581], [-15.163, 5.531, 15.286], [-8.473, 1.696, 17.968], [-11.385, 1.407, 17.804], [-14.799, 4.034, 17.702], [-14.244, 1.115, 18.008], [-13.568, -1.739, 17.873], [-17.638, 3.804, 17.858], [-17.122, 0.834, 17.844], [-16.38, -2.11, 17.978], [-15.972, -5.008, 17.791], [-20.501, 3.568, 17.908], [-20.056, 0.65, 17.951], [-19.218, -2.445, 17.785], [-18.757, -5.398, 17.963], [-22.878, 0.287, 17.952], [-22.205, -2.795, 17.899], [-21.659, -5.703, 17.945], [-25.044, -3.055, 17.808], [-19.36, 5.074, 19.993], [-12.488, -0.2, 19.993], [-15.924, 2.437, 19.993], [-15.351, -0.493, 19.993], [-14.779, -3.424, 19.993], [-18.787, 2.144, 19.993], [-18.214, -0.786, 19.993], [-17.642, -3.717, 19.993], [-17.069, -6.647, 19.993], [-21.65, 1.851, 19.993], [-21.077, -1.08, 19.993], [-20.505, -4.01, 19.993], [-19.932, -6.94, 19.993], [-23.94, -1.372, 19.993], [-23.368, -4.303, 19.993], [-13.061, 2.73, 19.993], [-16.497, 5.368, 19.993], [-8.48, 1.704, 22.043], [-11.343, 1.412, 22.043], [-14.779, 4.049, 22.043], [-14.206, 1.118, 22.043], [-13.634, -1.812, 22.043], [-17.642, 3.756, 22.043], [-17.069, 0.825, 22.043], [-16.496, -2.105, 22.043], [-15.924, -5.036, 22.043], [-20.505, 3.463, 22.043], [-19.932, 0.532, 22.043], [-19.36, -2.398, 22.043], [-18.787, -5.329, 22.043], [-22.795, 0.239, 22.043], [-22.223, -2.691, 22.043], [-21.65, -5.622, 22.043], [-25.086, -2.984, 22.043]]}, "structure_relaxed_by_DFT": {"cell_angstrom": [[-9.734, 4.982, 0.0], [-9.734, -9.964, 0.0], [0.0, 0.0, 27.543]], "elements": ["Si", "Si", "Si", "Si", "Si", "Si", "Ti", "Ti", "Ti", "Ti", "Ti", "Ti", "Ti", "Ti", "Ti", "Ti", "Ti", "Ti", "Si", "Si", "Si", "Si", "Si", "Si", "Si", "Si", "Si", "Si", "Si", "Si", "Ti", "Ti", "Ti", "Ti", "Ti", "Ti", "Ti", "Ti", "Ti", "Ti", "Ti", "Ti", "Si", "Si", "Si", "Si", "Si", "Si", "Si", "Si", "Si", "Si", "Si", "Si", "Ti", "Ti", "Ti", "Ti", "Ti", "Ti", "Ti", "Ti", "Ti", "Ti", "Ti", "Ti", "Si", "Si", "Si", "Si", "Si", "Si", "Si", "Si", "Si", "Si", "Si", "Si", "Ti", "Ti", "Ti", "Ti", "Ti", "Ti", "Ti", "Ti", "Ti", "Ti", "Ti", "Ti", "Si", "Si", "Si", "Si", "Si", "Si", "Au", "Au", "Au", "Au", "Au", "Au", "Au", "Au", "Au", "Au", "Au", "Au", "Au", "Au", "Au", "Au", "Au", "Au", "Au", "Au", "Au", "Au", "Au", "Au", "Au", "Au", "Au", "Au", "Au", "Au", "Au", "Au", "Au", "Au", "Au", "Au", "Au", "Au", "Au", "Au", "Au", "Au", "Au", "Au", "Au", "Au", "Au", "Au", "Au", "Au", "Au", "Au", "Au", "Au", "Au", "Au", "Au", "Au", "Au", "Au", "Au", "Au", "Au", "Au", "Au", "Au", "Au", "Au"], "positions_angstrom": [[-17.789, -4.233, 5.5], [-8.055, 0.749, 5.5], [-8.055, -4.233, 5.5], [-12.922, -3.242, 5.5], [-12.922, -8.224, 5.5], [-3.188, -3.242, 5.5], [-15.284, -4.381, 5.908], [-5.55, 0.601, 5.908], [-5.55, -4.381, 5.908], [-10.418, -3.094, 5.908], [-10.418, -8.076, 5.908], [-10.418, 1.888, 5.908], [-7.527, -6.827, 6.324], [-7.527, 3.137, 6.324], [-7.527, -1.845, 6.324], [-12.394, -0.648, 6.324], [-12.394, -5.629, 6.324], [-2.659, -0.648, 6.324], [-9.824, -0.666, 6.177], [-9.824, -5.647, 6.177], [-9.824, 4.316, 6.177], [-14.692, -1.827, 6.176], [-14.692, -6.809, 6.176], [-4.957, -1.827, 6.176], [-10.755, -4.307, 8.049], [-10.755, -9.289, 8.049], [-10.755, 0.675, 8.049], [-15.622, -3.167, 8.049], [-5.888, 1.815, 8.049], [-5.888, -3.167, 8.049], [-13.062, -3.128, 8.169], [-13.062, -8.11, 8.169], [-3.328, -3.128, 8.169], [-17.929, -4.345, 8.169], [-8.194, 0.637, 8.169], [-8.194, -4.345, 8.169], [-10.189, -1.851, 8.676], [-10.189, -6.833, 8.676], [-10.189, 3.131, 8.676], [-15.056, -0.64, 8.676], [-15.056, -5.622, 8.676], [-5.322, -0.64, 8.676], [-12.492, -0.722, 8.822], [-12.492, -5.704, 8.822], [-2.758, -0.722, 8.822], [-7.625, -6.751, 8.822], [-7.625, 3.213, 8.822], [-7.625, -1.769, 8.822], [-8.57, -8.22, 10.416], [-8.566, 1.743, 10.478], [-8.572, -3.222, 10.445], [-13.44, -4.234, 10.447], [-3.707, 0.757, 10.414], [-13.427, 0.754, 10.474], [-15.749, -3.116, 10.646], [-6.02, 1.876, 10.645], [-6.011, -3.098, 10.648], [-10.886, -4.344, 10.639], [-10.877, -9.344, 10.623], [-10.878, 0.624, 10.646], [-12.87, -1.833, 11.173], [-12.857, -6.818, 11.139], [-3.135, -1.816, 11.125], [-7.992, -5.614, 11.078], [-17.743, -5.628, 11.128], [-8.015, -0.658, 11.161], [-15.166, -0.651, 11.212], [-15.17, -5.66, 11.235], [-5.442, -0.659, 11.212], [-10.309, -1.81, 11.23], [-10.295, -6.794, 11.178], [-10.304, 3.154, 11.217], [-11.25, -3.137, 13.04], [-11.246, -8.109, 12.959], [-11.243, 1.86, 13.048], [-16.087, -4.316, 13.036], [-6.416, 0.678, 12.985], [-6.346, -4.292, 13.059], [-8.672, -8.146, 12.909], [-8.704, 1.849, 13.07], [-8.667, -3.171, 12.974], [-13.549, -4.316, 12.981], [-3.821, 0.712, 12.899], [-13.539, 0.66, 13.057], [-15.492, -1.876, 13.326], [-15.486, -6.875, 13.42], [-5.719, -1.825, 13.386], [-10.662, -0.568, 13.368], [-10.6, -5.561, 13.289], [-0.879, -0.571, 13.328], [-13.04, -1.749, 13.846], [-12.976, -6.671, 13.781], [-3.205, -1.638, 13.729], [-8.092, -5.765, 13.621], [-17.82, -5.724, 13.785], [-8.106, -0.799, 13.823], [-18.98, 5.309, 15.625], [-12.32, -0.255, 15.634], [-17.003, 2.439, 15.467], [-15.33, -0.285, 15.7], [-14.454, -3.271, 15.507], [-19.965, 2.536, 15.322], [-18.826, -0.029, 15.645], [-17.192, -2.405, 15.391], [-17.098, -7.066, 15.701], [-21.746, 0.36, 15.439], [-20.834, -2.321, 15.427], [-19.046, -4.384, 15.437], [-20.07, -7.037, 15.671], [-24.009, -1.413, 15.876], [-22.12, -4.873, 15.409], [-14.004, 2.223, 15.53], [-15.157, 5.717, 15.286], [-8.506, 1.67, 17.887], [-11.382, 1.346, 17.712], [-14.789, 4.028, 17.569], [-14.227, 1.072, 17.92], [-13.579, -1.806, 17.754], [-17.615, 3.78, 17.792], [-17.128, 0.814, 17.761], [-16.39, -2.101, 17.891], [-16.023, -4.953, 17.602], [-20.492, 3.526, 17.796], [-20.12, 0.637, 17.86], [-19.259, -2.424, 17.693], [-18.764, -5.411, 17.89], [-22.95, 0.279, 17.889], [-22.202, -2.87, 17.768], [-21.612, -5.766, 17.872], [-25.102, -3.056, 17.834], [-19.374, 5.052, 19.843], [-12.503, -0.223, 19.843], [-15.939, 2.414, 19.843], [-15.366, -0.516, 19.843], [-14.794, -3.447, 19.843], [-18.802, 2.121, 19.843], [-18.229, -0.809, 19.843], [-17.656, -3.74, 19.843], [-17.084, -6.67, 19.843], [-21.665, 1.828, 19.843], [-21.092, -1.102, 19.843], [-20.52, -4.033, 19.843], [-19.947, -6.963, 19.843], [-23.955, -1.395, 19.843], [-23.383, -4.326, 19.843], [-13.076, 2.707, 19.843], [-16.511, 5.345, 19.843], [-8.495, 1.682, 21.893], [-11.358, 1.389, 21.893], [-14.793, 4.026, 21.893], [-14.221, 1.096, 21.893], [-13.648, -1.835, 21.893], [-17.656, 3.733, 21.893], [-17.084, 0.802, 21.893], [-16.511, -2.128, 21.893], [-15.939, -5.058, 21.893], [-20.52, 3.44, 21.893], [-19.947, 0.509, 21.893], [-19.374, -2.421, 21.893], [-18.802, -5.352, 21.893], [-22.81, 0.216, 21.893], [-22.237, -2.714, 21.893], [-21.665, -5.644, 21.893], [-25.1, -3.007, 21.893]]}, "notes_on_the_results": {"warnings": ["The first layer's atoms have moved sideways against one another by 1.0 Å in rms, so that layer has turned or rearranged under the rest of the film, and the results are for that structure. In PET-MAD this placing takes 2.12 J/m² to part, against a median of 2.09 for all 16.", "Relaxed from where they part, the two sides would give 2.65 J/m². The work to part is less, since a side lies lower when it's relaxed as it was first made."]}, "run_times": ["search of a film's placings with PET-MAD (164 atoms): 147 s on 16 vCPUs (AMD EPYC).", "r²SCAN+rVV10 relaxation of a slab, 6 runs (68 to 164 atoms): 70 to 2,572 s each on 16 vCPUs (AMD EPYC, Intel Xeon)."]}